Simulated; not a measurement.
{"formula": "CdGeAsP", "space_group": "I2_12_12_1", "property": "lattice thermal conductivity", "of": {"temperature_K": 600}, "method": {"name": "the phonons' Boltzmann equation with three-phonon, four-phonon and isotope scattering, and wave-like tunnelling between branches, on forces from r²SCAN", "program": "The DFT code, phono3py 4.13 and FourPhonon 1.3, with our own scripts for the force constants", "known_error": "In our test of r²SCAN near 300 K on 44 crystals that are bonded in three dimensions, it lay typically 13% above single crystals' measured values and 50% above polycrystals', and one in ten was off by a factor of 2."}, "notes": ["As and P are ordered here on sites with like surroundings, over which a real sample may mix them at random. The conductivity is the ordered model's. Scattering by disorder is left out, so the disordered alloy's may be several times lower, above all where it mixes unlike masses.", "The conductivity is a mean over directions, for the perfect lattice as it is at 0 K, whether or not that survives to this temperature.", "The force constants were fitted to the forces in 178 randomly displaced supercells, with Born charges found by perturbation theory with r²SCAN.", "The strongest bonds set the cubic forces' share, which says little of a loosely held atom.", "The carriers' medians are weighted by the heat that each mode carries, and that of the free path needn't be the product of the other two. These medians follow whichever modes still carry the heat, so more scattering can raise them.", "Branches are counted from the lowest at each wavevector.", "The phonons' mesh has 1,210 wavevectors, and a listed mode's share of the heat is that of all its equivalent wavevectors together. The modes nearest Γ also stand for the longer waves that the mesh misses, so their shares, and those of the lowest frequencies, depend on the mesh. The four-phonon rates are sampled at random, so the lifetime and share of a mode that is scattered mostly that way can be far off.", "Tunnelling between branches is in the conductivity, and is left out of the shares of the heat and of the medians.", "The grains' walls are taken to scatter every phonon. The values by axis within one grain have the bulk crystal's tunnelling.", "Wavevectors q are in the reciprocal axes of the conventional cell."], "structure": {"cell": {"a": 5.821, "b": 5.907, "c": 11.077}, "sites": [["Cd", "4c", 0, 0.25, 0.1162], ["Ge", "4c", 0, 0.25, 0.622], ["As", "4a", 0.2748, 0, 0.25], ["P", "4b", 0.25, 0.5369, 0]], "relaxed_in": "r²SCAN", "starting_structure": "a calculated one from the Materials Project"}, "values": {"conductivity_W_per_m_K": 3.7, "conductivity_by_axis_W_per_m_K": {"a": 3.7, "b": 3.8, "c": 3.5}, "isotopically_pure_conductivity_W_per_m_K": 3.7, "conductivity_in_100_nm_grains_W_per_m_K": 1.9, "conductivity_by_axis_within_one_100_nm_grain_W_per_m_K": {"a": 1.9, "b": 2.0, "c": 1.7}, "frequency_below_which_heat_is_carried_in_100_nm_grains_cm-1": {"50%": 45, "90%": 122}, "percent_of_heat_by_the_lowest_three_branches_in_100_nm_grains": 65, "lattice_thermal_diffusivity_mm2_per_s": 2.2, "isochoric_heat_capacity_MJ_per_m3_K": 1.7, "heat_carriers": {"median_free_path_nm": 100, "median_speed_km_per_s": 2.3, "median_lifetime_ps": 40, "percent_of_heat_capacity_that_carries_half_the_heat": 0.34}, "frequency_below_which_heat_is_carried_cm-1": {"50%": 32, "90%": 86}, "percent_of_heat_by_frequency_cm-1": {"0 to 20": 19, "20 to 40": 46, "40 to 60": 16, "60 to 80": 7, "80 to 100": 3, "100 to 120": 2, "120 to 140": 3, "over 140": 3}, "percent_of_heat_by_branch": {"1": 32, "2": 28, "3": 22, "4": 2, "5": 4, "6": 2, "7 to 24": 11}, "modes_that_carry_the_most_heat": [{"branch": 3, "at": "q = (0, 0, 1/5)", "equivalent_wavevectors": 2, "frequency_cm-1": 25, "speed_km_per_s": 4.1, "lifetime_ps": 110, "percent_of_heat": 3.9}, {"branch": 1, "at": "q = (1/11, 1/11, 0)", "equivalent_wavevectors": 4, "frequency_cm-1": 16, "speed_km_per_s": 2.1, "lifetime_ps": 270, "percent_of_heat": 3.7}, {"branch": 3, "at": "q = (1/11, 0, 0)", "equivalent_wavevectors": 2, "frequency_cm-1": 23, "speed_km_per_s": 4.3, "lifetime_ps": 110, "percent_of_heat": 3.7}, {"branch": 3, "at": "q = (0, 1/11, 0)", "equivalent_wavevectors": 2, "frequency_cm-1": 23, "speed_km_per_s": 4.5, "lifetime_ps": 94, "percent_of_heat": 3.2}, {"branch": 3, "at": "q = (1/11, 1/11, 0)", "equivalent_wavevectors": 4, "frequency_cm-1": 35, "speed_km_per_s": 4.5, "lifetime_ps": 49, "percent_of_heat": 3.0}, {"branch": 2, "at": "q = (1/11, 1/11, 1/5)", "equivalent_wavevectors": 8, "frequency_cm-1": 23, "speed_km_per_s": 2.2, "lifetime_ps": 88, "percent_of_heat": 2.6}, {"branch": 2, "at": "q = (0, 1/11, 0)", "equivalent_wavevectors": 2, "frequency_cm-1": 15, "speed_km_per_s": 2.8, "lifetime_ps": 180, "percent_of_heat": 2.5}, {"branch": 2, "at": "q = (0, 0, 1/5)", "equivalent_wavevectors": 2, "frequency_cm-1": 18, "speed_km_per_s": 2.8, "lifetime_ps": 140, "percent_of_heat": 2.2}], "heat_capacity_weighted_anharmonic_linewidth_percent_of_frequency": 2.4, "cubic_forces_at_classical_thermal_displacements_percent_of_harmonic": 25, "four_phonon_percent_of_heat_carrying_phonons_scattering": 21, "tunnelling_percent_of_conductivity": 3}, "ground_state": {"method": "r²SCAN", "program": "dft", "energy_above_hull_meV_per_atom": 6, "magnetic_order": "none"}, "notes_on_the_results": {"notes": ["The conductivity would be 28% higher without four-phonon scattering, and 1% lower in the relaxation-time approximation.", "Our own correction for the longest sound waves, which phono3py's mesh samples poorly, gives 17% of the conductivity.", "Tunnelling isn't calculated again for the mean values without four-phonon scattering, with one isotope of each element and in grains, but is held at 0.10 W/(m K).", "By the fitted force constants, the lowest optical mode at Γ is 54 cm⁻¹, with 69% of its kinetic energy on Cd and 16% on As; and the lowest mode of the waves that double the cell, at the zone-boundary point q = (0, 0, 1), is 44 cm⁻¹, with 70% of its kinetic energy on Cd and 29% on As.", "A separate calculation of its harmonic spectrum, by frozen waves, found no imaginary mode at its own wavevectors.", "The remaining notes are on the crystal's structure and ground state.", "At its size, the gap in r²SCAN is typically 20 to 40% too narrow, by our tests, and can be under half the real one."]}, "run_times": {"this_property": ["Drawing of randomly displaced supercells: 1 s on 4 vCPUs (AMD EPYC).", "r²SCAN single point, 96 runs: from 7 s (32 atoms, 12 k-points) to 28 s (40 atoms, 9 k-points) on 16 vCPUs, summing to 20 min.", "r²SCAN single point, 86 runs: from 13 s (24 atoms, 9 k-points) to 32 s (24 atoms, 18 k-points) on 4 vCPUs (AMD EPYC), summing to 31 min.", "r²SCAN DFPT permittivity and Born charges with their ground state (8 atoms, 200 k-points, further k-points of its own for the field's response): 2.4 min on 16 vCPUs (AMD EPYC).", "phono3py and FourPhonon, phonon Boltzmann transport with three-phonon scattering and randomly sampled four-phonon processes, after a fit of force constants to given forces (8 atoms, 1,210 three-phonon q-points): 3.9 min on 16 vCPUs (AMD EPYC).", "Together these used 9.1 vCPU-hours."]}}